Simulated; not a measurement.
{"formula": "LiBa4Y2Cu5O14", "space_group": "Fmm2", "property": "plasma frequency and Fermi velocity", "method": {"name": "r²SCAN", "program": "The DFT code and BoltzTraP2 26.3.1", "known_error": "In our tests on 28 metals, its plasma frequencies missed the measured ones by 13% in the median and were mostly too high, most of all in the magnets Fe and FeSn, at 1.7 and 2.6 times the measured."}, "notes": ["BoltzTraP2 interpolated the bands from 1214 irreducible k-points. The sums over the Fermi surface are at 300 K, without spin–orbit coupling. The plasma frequency is Drude's, unscreened. All electrons are taken to have one mean free path λ, which isn't calculated. Correlations that make electrons heavier are left out.", "These are the figures of the magnetic order that is given, and can change much with that order.", "The remaining notes are on the crystal's structure and ground state.", "Without a U, r²SCAN can turn an insulating oxide or halide with moments into a metal.", "r²SCAN can give a metal moments that are too large, or that the real one lacks, and can choose the wrong order."], "caution": "Some of these results are doubtful; see the notes after them.", "values": {"plasma_frequency_eV": 2.01, "rms_fermi_velocity_1e5_m_per_s": 3.25, "resistivity_times_mean_free_path_1e-16_ohm_m2": 44.8, "lowest_plasma_frequency_eV": 0.21, "highest_plasma_frequency_eV": 3.09, "resistivity_times_mean_free_path_along_best_axis_1e-16_ohm_m2": 19.8, "resistivity_times_mean_free_path_along_worst_axis_1e-16_ohm_m2": null, "spin_polarisation_of_current_percent": 2}, "structure": {"cell": {"a": 7.616, "b": 7.723, "c": 23.316}, "sites": [["Li", "4a", 0, 0, 0], ["Ba", "8b", 0.25, 0.25, 0.0731], ["Ba", "8b", 0.25, 0.25, 0.2568], ["Y", "8b", 0.25, 0.25, 0.4172], ["Cu", "4a", 0, 0, 0.1651], ["Cu", "4a", 0, 0, 0.3424], ["Cu", "4a", 0, 0, 0.4807], ["Cu", "4a", 0, 0, 0.6666], ["Cu", "4a", 0, 0, 0.8417], ["O", "4a", 0, 0, 0.0858], ["O", "4a", 0, 0, 0.244], ["O", "4a", 0, 0, 0.5887], ["O", "4a", 0, 0, 0.7457], ["O", "8c", 0, 0.2381, 0.476], ["O", "8c", 0, 0.2498, 0.1657], ["O", "8c", 0, 0.2496, 0.8538], ["O", "8d", 0.2413, 0, 0.4758], ["O", "8d", 0.2499, 0, 0.8536]], "relaxed_in": "r²SCAN", "starting_structure": "a calculated one from the Materials Project"}, "ground_state": {"method": "r²SCAN", "program": "dft", "energy_above_hull_meV_per_atom": 7, "magnetic_order": "ferrimagnetic"}, "notes_on_the_results": {"notes": ["The plasma frequency is 3.09 eV along b, 1.60 along a and 0.21 along c, with a root mean square of 2.01.", "The resistivity times λ is 19.8 × 10⁻¹⁶ Ω m² along b, 62.1 along a and 2500 along c, with a harmonic mean of 44.8. A product of over 999 isn't given as a value, since it is only rough, and the k-mesh's noise can make it far too low.", "The mean plasma frequency is 1.43 eV for the spin of the positive moments and 1.41 eV for the spin of the negative moments, which add in squares. In these sums the two spins have 0.09 and 0.10 states per eV and atom, with root-mean-square velocities of 3.39 and 3.13 × 10⁵ m/s. With one relaxation time, the current's spin polarisation is 2%, in favour of the spin of the positive moments.", "The remaining notes are on the crystal's structure and ground state.", "The crystal's relaxation began in space group Cm with 26 atoms in the primitive cell, and ended within 0.03 Å of the higher symmetry of space group Fmm2.", "Its opposed Cu moments are equal, as in an antiferromagnet, and it counts as ferrimagnetic only because no symmetry relates their sites."]}, "run_times": {"this_property": ["r²SCAN single point with band energies, 11 runs (26 atoms, 324 k-points, spin-polarised): from 2.5 min (bands at 303 k-points) to 12 min (bands at 320 k-points) on 16 vCPUs, summing to 59 min.", "BoltzTraP2, band interpolation and Boltzmann transport, 4 runs (26 atoms, 14 bands): from 4 s (70 irreducible k-points) to 11 s (1,214 irreducible k-points) on 4 vCPUs (AMD EPYC), summing to 24 s.", "Together these used 16 vCPU-hours."]}}